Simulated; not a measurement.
{"defect": "interstitial H", "place": "7.0 Å into the Si from interface 2, Si(001) under SiO₂", "stack": "SiO₂ on Si(001) (model 2)", "series": ["interstitial H in a stack of SiO₂ on Si(001) (model 2), by its depth at interface 1, Si(001) under SiO₂"], "model": "The clean cell has 257 atoms and is 12.2 × 12.2 Å in the plane. It repeats 18 Å of Si and 12 Å of amorphous SiO₂, with no vacuum. In the plane the Si has r²SCAN's lattice constant (a = 5.444 Å). The film is one small, fully bonded network of about 2.2 g/cm³, which stands in for the glass. The channel's atoms with one, two and three bonds to O number 5, 4 and 3 at interface 1, and 3, 4 and 5 at interface 2. The cell is one of 48 networks that were annealed by switching bonds under a model of springs, with six H atoms on chosen sorts of site. The learned potential PET-MAD relaxed the lowest, and r²SCAN chose among eight for a low energy, a clean gap, a small field in the channel and a usual density. The cell was aged until 47 anneals and pushes with PET-MAD proposed nothing that r²SCAN put 0.01 eV lower. r²SCAN then relaxed its atoms and its period. A real interface has many local structures, and this is only one.", "method": "Plane-wave PAW DFT in our DFT code, with waves that fade out about a cutoff of 510 eV and end at 561, the one k-point (¼, ¼, ¼) and 0.01 eV of Gaussian smearing. The meta-GGA r²SCAN and the screened hybrid HSE06 each relaxed all the atoms, at a fixed lattice. The learned potential PET-MAD, which knows no charge, relaxed 60 starts near this site and proposed 16 forms. Rough neutral single points, and then the relaxed states' orbitals, suggested which charges could be stable with the Fermi level between about -0.2 and 1.4 eV on HSE06's scale below. No charge past ±4 was tried, nor past ±2 in a cell that differs from the clean one only by an O atom or an added H. r²SCAN relaxed the likeliest forms, and some that were built by rule, with the charge +1, 0 or −1. In each charge that it held, it also relaxed any new form among the lowest two that another learned potential found from those forms and 32 or more distortions. That search had two rounds, whose starts and forms are counted together, repeats included. The second had more and other distortions, and handed up to twice as many forms to r²SCAN. HSE06 relaxed the lowest of them and further starts, with the charge +1, 0 or −1. Each charge's lowest state was then solved again, in every functional, with a free spin and a search for lower electronic states. A charge counts only if it stays at the defect. Its periodic images are removed by this study's own solution of Komsa and Pasquarello's model, with a Gaussian charge and a fitted dipole between layers of calculated permittivity, lined up at the far atoms. As a check, HSE06 relaxed each state again in a cell of twice the area, without that search. A layer's band edges are calculated apart, in the same functional on a k-mesh, and lined up by the potential at its inner atoms. They are the bulk material's, and lack a thin layer's confinement, though a monolayer's are those of the lone sheet. A crystal's have r²SCAN's shift from spin–orbit coupling, which nothing else has, and a glass's lie in the tails of its bands. No energy has vibrations or temperature.", "known_errors": "Against 10 measured levels of dangling bonds at Si and SiC under SiO₂, HSE06 was 0.58 eV off on average (28% of the gap). That failed our check, as it did no better between like cases than predicting no change. On Si its +1/0 levels were on average 0.31 eV too low (28%), and its 0/−1 levels 0.13 eV too high (12%). On SiC those of a C adatom over a second-layer C, which may not be the measured centre, were 2.01 eV too high (62%). Against 46 measured levels of main-group defects in bulk crystals, placed in the middle of such stacks' channels, HSE06 gave a value for 43, and was 0.13 eV off on average (7% of the gap). That missed our marks, but beat predicting no change between like cases. Against 24 measured levels of transition metals placed likewise, HSE06 was 0.18 eV off on average (13% of the gap). That passed our check. Against 9 measured levels in insulators, which are less surely assigned, HSE06 gave a value for 7, and was 0.54 eV off on average (8% of the insulator's calculated gap), mostly too low. That missed our marks, but beat predicting no change between like cases. Against 36 measured valence offsets at insulators, HSE06 was 0.73 eV off on average (36% of their size), mostly too low. That missed our marks, but beat predicting no change between like cases. HSE06's isotropic hyperfine couplings were a median of 22% from 9 measured ones. That missed our marks, but beat predicting no change between like cases. This stack's HSE06 barrier for holes from Si into amorphous SiO₂, as a mean over its interfaces, is 0.73 eV (16%) under the median of 4 laboratories' measurements. This stack's HSE06 barrier for electrons from the valence edge of Si into amorphous SiO₂, as a mean over its interfaces, is 0.51 eV (12%) under the median of 2 laboratories' measurements. A 4×4 k-mesh moved r²SCAN's formation energies of seven defects by up to 0.03 eV (about 1%) in a stack on Si that is 12 Å wide, and a Si vacancy's by 0.18 eV (about 5%) in one of 11 Å. The search for forms had one round unless the method says two, and it can miss a lower one, above all in a glass. After one round, a harder search put some charge over 0.1 eV lower in r²SCAN in 18 of 70 random defects, by 0.55 eV on average (19% of those formation energies) and up to 1.3. After two, a third round did so in 8 of 50 others, by 0.47 eV on average (23% of those formation energies) and up to 1.0. A state with fewer than two unpaired electrons had our DFT code's light search for lower electronic states, and its standard one lowered none of 180 such states. In 139 defects, VASP's r²SCAN levels on the same structures differed by 0.02 eV on average (0.8% of the first layer's HSE06 gap).", "notes": ["In charge −1 it lies 8.9 Å into the Si from interface 2, Si(001) under SiO₂."], "conventions": "Edges, levels and orbitals count from each functional's own valence edge of Si, where that layer comes nearest to the defect. A formation energy has the Fermi level there, and exchanges atoms with H₂ molecules. Atoms keep their numbers in the clean stack. The near atoms' places count from the defect's centre, with z across the layers. Each is at its periodic image nearest that, so a bond may cross the cell's edge. An IAO charge is an atom's charge in our DFT code's intrinsic atomic orbitals. A distortion includes any shift of whole layers against each other, which so small a cell can exaggerate.", "band_edges_eV": {"HSE06": {"Si": {"valence": 0.0, "conduction": 1.13}, "amorphous SiO₂": {"valence": -3.74, "conduction": 3.73}}, "HISS": {"Si": {"valence": 0.0, "conduction": 1.41}, "amorphous SiO₂": {"valence": -4.27, "conduction": 4.27}}, "TASK": {"Si": {"valence": 0.0, "conduction": 1.0}, "amorphous SiO₂": {"valence": -3.59, "conduction": 4.91}}, "r²SCAN": {"Si": {"valence": 0.0, "conduction": 0.76}, "amorphous SiO₂": {"valence": -3.16, "conduction": 3.2}}, "G₀W₀ from HSE06, in the bulk crystal, on HSE06's scale, with no like correction to the defect's levels": {"known_error": "G₀W₀'s edges aren't shown to be better than the hybrids'. It has no vertex terms or vibrations, its gap of Si is 1.41 eV, or 26% over the 1.12 measured at room temperature, and a start from r²SCAN made seven crystals' gaps 6 to 15% narrower.", "Si": {"valence": -0.55, "conduction": 0.86}}}, "lowest held charges as the Fermi level rises through the gap of Si": {"HSE06": ["+1", "−1"], "HISS": ["+1", "−1"], "TASK": ["+1", "−1"], "r²SCAN": ["+1", "−1"]}, "charge_transition_levels": [{"charges": "+1/0", "eV": {"HSE06": 0.85, "HISS": 1.11, "TASK": 0.62, "r²SCAN": 0.55}, "against Si": {"in the gap": ["HSE06", "HISS", "TASK", "r²SCAN"]}, "in_HSE06": {"both_charges_can_be_the_lowest": false, "mass_weighted_distortion_angstrom_root_u": 1.0, "from the edges of Si, eV": {"over_valence": 0.85, "under_conduction": 0.28}, "from the edges of amorphous SiO₂, eV": {"over_valence": 4.59, "under_conduction": 2.88}, "at the fixed atoms of charge +1": {"vertical_level_eV": 0.92, "relaxation_energy_eV": 0.07}, "at the fixed atoms of charge 0": {"vertical_level_eV": 0.77, "relaxation_energy_eV": 0.08}, "eV in a cell of twice the area": 0.86}}, {"charges": "+1/−1", "eV": {"HSE06": 0.77, "HISS": 1.04, "TASK": 0.62, "r²SCAN": 0.54}, "against Si": {"in the gap": ["HSE06", "HISS", "TASK", "r²SCAN"]}, "in_HSE06": {"both_charges_can_be_the_lowest": true, "mass_weighted_distortion_angstrom_root_u": 4.8, "note": "The two charges differ in their bonds, so the distortion and any relaxation energy include that rebonding, which may have a barrier.", "from the edges of Si, eV": {"over_valence": 0.77, "under_conduction": 0.36}, "from the edges of amorphous SiO₂, eV": {"over_valence": 4.51, "under_conduction": 2.96}, "eV in a cell of twice the area": 0.76}}, {"charges": "0/−1", "eV": {"HSE06": 0.68, "HISS": 0.98, "TASK": 0.62, "r²SCAN": 0.54}, "against Si": {"in the gap": ["HSE06", "HISS", "TASK", "r²SCAN"]}, "in_HSE06": {"both_charges_can_be_the_lowest": false, "mass_weighted_distortion_angstrom_root_u": 5.0, "note": "The two charges differ in their bonds, so the distortion and any relaxation energy include that rebonding, which may have a barrier.", "from the edges of Si, eV": {"over_valence": 0.68, "under_conduction": 0.45}, "from the edges of amorphous SiO₂, eV": {"over_valence": 4.43, "under_conduction": 3.05}, "at the fixed atoms of charge −1": {"vertical_level_eV": 0.35, "relaxation_energy_eV": 0.33}, "eV in a cell of twice the area": 0.67}}], "U = E(q+1) + E(q−1) − 2E(q), in eV, by q": {"0": {"HSE06": -0.17, "HISS": -0.13, "TASK": 0.0, "r²SCAN": -0.01}}, "charge_states": [{"charge": "+1", "formation_energy_eV": {"HSE06": 0.84, "HISS": 0.66, "r²SCAN": 1.03}, "in_HSE06": {"net_spin_moment_mu_B": 0, "atoms": [{"atom": "H258", "bonds_angstrom": {"Si45": 1.595, "Si54": 1.605}, "bond_angles_degrees": [175.6], "iao_charge": -0.14}, {"atom": "Si45", "bonds_angstrom": {"H258": 1.595, "Si34": 2.348, "Si55": 2.359, "Si35": 2.382}, "bond_angles_degrees": [98.7, 100.2, 101.8, 113.8, 117.7, 119.1], "iao_charge": 0.23, "iao_charge_in_the_clean_stack": 0.0}, {"atom": "Si54", "bonds_angstrom": {"H258": 1.605, "Si42": 2.315, "Si65": 2.323, "Si62": 2.339}, "bond_angles_degrees": [97.9, 101.3, 105.2, 115.6, 116.4, 116.4], "iao_charge": 0.23, "iao_charge_in_the_clean_stack": 0.0}], "new_bonds_angstrom": {"Si45–H258": 1.59, "Si54–H258": 1.61}, "broken_bonds_angstrom": {"Si45–Si54": 3.2}, "largest_move_of_a_host_atom_angstrom": {"within 5 Å": 0.42, "beyond": 0.07}, "localised_orbitals": [{"eV": 0.87, "spin": "both", "filling": 0.0, "share_on_the_near_atoms": 0.55, "largest_shares": {"Si45": 0.14, "Si54": 0.14, "H258": 0.08}}], "included_correction_for_periodic_images_eV": 0.07, "near_atoms_angstrom": {"H258": [0.04, 0.03, -0.02], "Si45": [0.4, -1.21, -0.97], "Si54": [-0.43, 1.21, 0.96], "Si42": [-0.92, 2.79, -0.66], "Si55": [0.91, -2.79, 0.7], "Si34": [-1.65, -1.59, -2.05], "Si65": [1.52, 1.59, 2.17], "Si62": [-2.24, 0.34, 2.15], "Si35": [2.2, -0.28, -2.21], "Si46": [3.86, 0.31, -0.63], "Si31": [-2.79, 2.04, -1.87], "Si56": [3.29, 2.15, 0.72], "Si36": [0.96, 3.33, -2.01], "Si22": [-2.2, 0.29, -3.34], "Si66": [2.7, -2.13, 2.09], "Si41": [-3.38, -2.11, -0.54], "Si64": [-0.94, -3.34, 2.08]}}, "change of HSE06's formation energy in a cell of twice the area, eV": 0.0, "higher_forms_without_the_electronic_search": {"r²SCAN": [{"eV_higher": 0.05, "net_spin_moment_mu_B": 0, "new_bonds_angstrom": {"Si74–H258": 1.59, "Si85–H258": 1.59}, "broken_bonds_angstrom": {"Si74–Si85": 3.17}}]}}, {"charge": "0", "formation_energy_eV": {"HSE06": 1.69, "HISS": 1.77, "r²SCAN": 1.58}, "in_HSE06": {"net_spin_moment_mu_B": 1, "atoms": [{"atom": "H258", "bonds_angstrom": {"Si54": 1.616, "Si45": 1.671}, "bond_angles_degrees": [178.8], "iao_charge": -0.1}, {"atom": "Si45", "bonds_angstrom": {"H258": 1.671, "Si34": 2.322, "Si55": 2.34, "Si35": 2.351}, "bond_angles_degrees": [95.9, 99.7, 101.3, 114.1, 118.3, 120.4], "iao_charge": 0.04, "iao_charge_in_the_clean_stack": 0.0}, {"atom": "Si54", "bonds_angstrom": {"H258": 1.616, "Si42": 2.303, "Si65": 2.309, "Si62": 2.322}, "bond_angles_degrees": [98.6, 102.5, 104.2, 115.1, 116.0, 116.6], "iao_charge": 0.07, "iao_charge_in_the_clean_stack": 0.0}], "new_bonds_angstrom": {"Si45–H258": 1.67, "Si54–H258": 1.62}, "broken_bonds_angstrom": {"Si45–Si54": 3.29}, "largest_move_of_a_host_atom_angstrom": {"within 5 Å": 0.47, "beyond": 0.09}, "hirshfeld_spins": {"Si45": 0.23, "Si54": 0.18}, "hyperfine_couplings_MHz": [{"atom": "Si54", "isotope": "Si-29", "isotropic": -153.7, "principal_values": [-210.6, -125.4, -125.0]}, {"atom": "Si45", "isotope": "Si-29", "isotropic": -123.8, "principal_values": [-195.0, -88.4, -88.0]}, {"atom": "H258", "isotope": "H-1", "isotropic": -58.8, "principal_values": [-74.0, -73.8, -28.8]}, {"atom": "Si35", "isotope": "Si-29", "isotropic": 7.6, "principal_values": [6.6, 7.0, 9.2]}], "localised_orbitals": [{"eV": 0.82, "spin": "up", "filling": 1.0, "share_on_the_near_atoms": 0.59, "largest_shares": {"Si45": 0.18, "Si54": 0.14, "H258": 0.09}}], "included_correction_for_periodic_images_eV": 0.0, "near_atoms_angstrom": {"H258": [0.0, 0.0, 0.0], "Si54": [-0.43, 1.21, 0.98], "Si45": [0.42, -1.25, -1.02], "Si42": [-0.92, 2.79, -0.63], "Si55": [0.91, -2.79, 0.67], "Si34": [-1.63, -1.61, -2.06], "Si65": [1.5, 1.61, 2.17], "Si62": [-2.24, 0.37, 2.17], "Si35": [2.2, -0.3, -2.22], "Si31": [-2.78, 2.03, -1.86], "Si46": [3.85, 0.3, -0.63], "Si56": [3.28, 2.13, 0.72], "Si36": [0.95, 3.32, -2.01], "Si22": [-2.2, 0.29, -3.33], "Si66": [2.69, -2.12, 2.08], "Si41": [-3.37, -2.1, -0.55], "Si64": [-0.93, -3.33, 2.07]}}, "change of HSE06's formation energy in a cell of twice the area, eV": 0.01, "higher_forms_without_the_electronic_search": {"r²SCAN": [{"eV_higher": 0.08, "net_spin_moment_mu_B": 1, "new_bonds_angstrom": {"Si54–H258": 1.64, "Si62–H258": 1.64}, "broken_bonds_angstrom": {"Si54–Si62": 3.27}}, {"eV_higher": 0.14, "net_spin_moment_mu_B": 1, "new_bonds_angstrom": {"Si64–H258": 1.63, "Si74–H258": 1.62}, "broken_bonds_angstrom": {"Si64–Si74": 3.25}}, {"eV_higher": 0.25, "net_spin_moment_mu_B": 1, "new_bonds_angstrom": {"Si54–H258": 1.61}}, {"eV_higher": 0.3, "net_spin_moment_mu_B": 1, "new_bonds_angstrom": {"Si62–H258": 1.63}}]}}, {"charge": "−1", "formation_energy_eV": {"HSE06": 2.37, "HISS": 2.75, "r²SCAN": 2.12}, "in_HSE06": {"net_spin_moment_mu_B": 0, "atoms": [{"atom": "H258", "bonds_angstrom": {"Si54": 1.7}, "iao_charge": -0.24}], "new_bonds_angstrom": {"Si54–H258": 1.7}, "largest_move_of_a_host_atom_angstrom": {"within 5 Å": 0.32, "beyond": 0.05}, "localised_orbitals": [{"eV": 0.38, "spin": "both", "filling": 1.0, "share_on_the_near_atoms": 0.63, "largest_shares": {"Si42": 0.16, "H258": 0.16, "Si54": 0.07, "Si45": 0.04}}], "included_correction_for_periodic_images_eV": 0.06, "near_atoms_angstrom": {"Si54": [-0.24, 0.64, 0.87], "Si45": [0.31, -0.93, -0.81], "H258": [0.18, -0.72, 1.81], "Si42": [-0.84, 2.59, -0.54], "Si55": [0.87, -2.69, 0.66], "Si34": [-1.61, -1.55, -2.02], "Si65": [1.51, 1.58, 2.1], "Si35": [2.15, -0.25, -2.18], "Si62": [-2.23, 0.36, 2.09], "Si31": [-2.73, 2.04, -1.83], "Si46": [3.85, 0.32, -0.64], "Si36": [0.92, 3.31, -1.99], "Si66": [2.67, -2.12, 2.07], "Si22": [-2.21, 0.3, -3.33], "Si56": [3.3, 2.16, 0.72], "Si41": [-3.37, -2.11, -0.56], "Si64": [-0.93, -3.33, 2.06]}}, "change of HSE06's formation energy in a cell of twice the area, eV": 0.0, "higher_forms_without_the_electronic_search": {"r²SCAN": [{"eV_higher": 0.06, "net_spin_moment_mu_B": 0, "new_bonds_angstrom": {"Si62–H258": 1.67}}]}}], "agreement_of_the_functionals": {"formation_energies_of_one_sign": "3 of 3"}, "run_times": ["r²SCAN relaxation in our DFT code, 29 runs (257 to 258 atoms): 65 to 490 s each on 16 vCPUs (AMD EPYC).", "search of the defect's forms with the learned potential PET-MAD, 2 runs (258 atoms): 248 to 329 s each on 16 vCPUs (AMD EPYC, Intel Xeon).", "r²SCAN single point with a search for lower states in our DFT code, 4 runs (257 to 258 atoms): 109 to 141 s each on 16 vCPUs (AMD EPYC).", "r²SCAN rough single points on the proposed forms in our DFT code, 4 runs (258 atoms): 64 to 130 s each on 16 vCPUs (AMD EPYC).", "relaxations with a learned potential, and not DFT, 6 runs (258 atoms): 7 to 12 s each on one shared H100.", "HSE06 relaxation in our DFT code, 4 runs (257 to 258 atoms): 16 to 23 s each on one H200.", "HSE06 single point with a search for lower states in our DFT code, 7 runs (257 to 258 atoms): 32 to 42 s each on one H200.", "HISS single point with a search for lower states in our DFT code, 4 runs (257 to 258 atoms): 46 to 63 s each on one H200.", "TASK single point with a search for lower states in our DFT code, 4 runs (257 to 258 atoms): 107 to 160 s each on 16 vCPUs (AMD EPYC).", "HSE06 relaxation in our DFT code (514 atoms): 777 s on 60 vCPUs (Intel Xeon).", "HSE06 relaxation in our DFT code, 3 runs (515 atoms): 33 to 71 s each on one H100."]}